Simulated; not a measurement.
{"step": "Ti(CH3NCH2)(N(CH3)2)2(Cp)* → Ti(N(CH3)2)2(Cp)* + CH3NCH2*", "abbreviations": {"Cp": "cyclopentadienyl, C5H5"}, "face": "TiN(100)", "about": "Part of a network of reactions for the thermal atomic layer deposition of TiN on itself. The slab was cut from the crystal at rev-vdW-DF2's lattice (a = 4.230 Å), and is 6.4 Å thick, with its lowest 50% of atoms held and N and Ti outermost. In rev-vdW-DF2 it had the lowest surface energy of 6 endings with the film's own formula, of 6 low-index faces that aren't polar, each in its smallest cell. In rev-vdW-DF2's tests of this slab with Cl, CO and an adatom, a finer k-mesh than the energies' moved an energy of adsorption by up to 0.03 eV (1.4%), a wider cell (where the site was the same) by 0.010 eV (0.5%), and more held layers by 0.12 eV (6.2%), where the percentages are of those energies' mean size. Its low work function can bring the program's warning of density in the vacuum, but 7.5 Å more vacuum moved the energies of NH₃, NH₂ and Br by under 0.001 eV (0.1% of their binding). Vibrations are taken on a rigid slab, so by the reduced mass the stretch of a bond to one of its N, other than H's, can be a quarter or more too low.", "method": "Plane-wave PAW DFT in our DFT code. rev-vdW-DF2 made the structures and vibrations, from starts that learned potentials proposed, and r²SCAN+rVV10, optB88-vdW and RPBE are single points on those structures. optB88-vdW is close kin to rev-vdW-DF2, so their agreement shows little, and RPBE has no dispersion, so it binds large fragments too weakly. A star marks what is adsorbed. Each fragment is alone in its cell on a clean face, where a film that grows is crowded and rough. Energies are electronic, with no zero-point energy unless they say so. The slab is Ti60N60, with its lowest 60 atoms held, in a cell of 1.34 nm² by 27.5 Å, with a dipole correction. Its k-mesh is 2×2 shifted for structures and 2×2 shifted for energies, which are extrapolated from a Gaussian smearing of 0.2 eV. Each energy had a search for lower electronic states. rev-vdW-DF2's also tested for a magnet, and the other methods have spin only where it found one. Wavenumbers are with the slab held still, so by the reduced mass the stretch of a bond to one of its atoms is too low, by up to about half where that atom is much the lighter. Reactants and products are each at their lowest found, and apart, from runs that aren't among those timed here. Atoms count as bonded within 1.22 times the sum of their covalent radii plus 0.1 Å, and hollows of different stacking aren't told apart.", "search": "The learned potential PET-MAD began 18 scans and 40 guesses with the bonds half made, and refined the lowest, which it also tried at 24 other places. Another learned potential climbed from 32 copies of the lowest tops. DFT tried 1 of the lowest paths, and a lower one may exist. Moves between sites and conformers are taken to be faster than the step. One calculator jumped between all these structures, which is the likely cause of any warning on its trajectory's energy.", "known_errors": ["Against 15 barriers of small molecules on Ru, Rh, Ir and NiAl, derived from measurements (three are those of functionals that match molecular beams, one of them RPBE), the mean absolute error was 0.41 eV (46% of the mean size) in rev-vdW-DF2, 0.50 (55%) in r²SCAN+rVV10, 0.35 (39%) in optB88-vdW and 0.16 (18%) in RPBE. On average rev-vdW-DF2 put the 7 from the gas 0.56 eV (77%) too low, the 5 splittings on the surface 0.29 eV (31%) too low and the 3 recombinations 0.28 eV (22%) too high. In rev-vdW-DF2, 29 differences between them of over 0.2 eV (0.87 on average) were 58% off, and 86% had the right sign. So rev-vdW-DF2 missed our pass mark (0.2 eV and 25%, with differences under 50% off and 85% right in sign). RPBE met it. Trends between faces are barely tested. No measured case had a halogen, a precursor or a large ligand, or was on Mo or a silicide.", "In all 26 whole reactions that were checked against tabulated enthalpies (of metal halides, carbonyls and RuO₄), all four methods put the way from the gaseous precursor to the film too far uphill, by a mean 1.6 to 1.9 eV a molecule (47% to 57% of the mean size). Their spread doesn't show this error, and how it's shared among the steps is unknown.", "A random 162 steps were searched again on PET-MAD alone, about three times as hard and from another seed. In rev-vdW-DF2 its top was over 0.1 eV lower (about 14% of a typical barrier) in 24, and that much higher in 11. Only 10 of the lower ones were converged saddles that lead to the products, and those were at most 0.5 eV lower.", "As a test of the program alone, VASP made r²SCAN+rVV10 single points on the same structures for 1099 steps of smaller fragments without spin. Its barriers differed from our DFT code's by a mean 0.004 eV (0.6% of their mean size), and by at most 0.03."], "outcome": "The top is a saddle that was converged on DFT's forces, with a negative curvature along its mode. DFT relaxations from its two sides gave the structures before and after it. Those could stop at 0.05 eV/Å, so either may be a shelf and no true minimum.", "top_above_the_reactants_eV": {"rev-vdW-DF2": 1.55, "r²SCAN+rVV10": 1.66, "optB88-vdW": 1.53, "RPBE": 1.27, "range": "0.39 eV, 26% of their mean size (0.13 eV without RPBE)"}, "reaction_energy_eV": {"rev-vdW-DF2": -0.25, "r²SCAN+rVV10": -0.07, "optB88-vdW": -0.22, "RPBE": -0.39, "range": "0.32 eV, 138% of their mean size (0.18 eV without RPBE)", "signs": "agree"}, "rates": {"about": "By transition-state theory, at kT/h over the highest in free energy of the top and the two sides, with no tunnelling, diffusion or count of equivalent paths. Where two fragments meet, a constant is per site, and is to be multiplied by both coverages. The adsorbate's atoms vibrate harmonically on a rigid slab, with imaginary modes and those under 50 cm⁻¹ raised to that, which understates the entropy of what is loosely bound.", "°C": [200, 300, 400], "forward": {"rev-vdW-DF2_zero_point_change_to_the_top_eV": -0.01, "rev-vdW-DF2_prefactor_over_the_top_at_300_°C_per_s": "3.2e+13", "log10_rate_constant_per_s": {"rev-vdW-DF2": [-3.0, 0.0, 2.0], "r²SCAN+rVV10": [-4.2, -1.0, 1.2], "optB88-vdW": [-2.7, 0.2, 2.2], "RPBE": [0.0, 2.4, 4.1], "range": [4.2, 3.4, 2.9], "range_without_RPBE": [1.5, 1.2, 1.0]}}, "backward": {"rev-vdW-DF2_zero_point_change_to_the_top_eV": -0.08, "rev-vdW-DF2_prefactor_over_the_top_at_300_°C_per_s": "4.0e+12", "log10_rate_constant_per_s": {"rev-vdW-DF2": [-5.8, -2.6, -0.3], "r²SCAN+rVV10": [-5.1, -2.0, 0.3], "optB88-vdW": [-5.2, -2.1, 0.2], "RPBE": [-4.3, -1.3, 0.8], "range": [1.5, 1.3, 1.1], "range_without_RPBE": [0.7, 0.6, 0.6]}}}, "in_rev-vdW-DF2": {"apart": {"Ti(CH3NCH2)(N(CH3)2)2(Cp)*": "Ti to 1 N and 4 Ti; C to 1 Ti; N to 1 Ti (×2)", "Ti(N(CH3)2)2(Cp)*": "Ti to 1 N and 4 Ti; N to 1 Ti (×2)", "CH3NCH2*": "N to 1 Ti"}, "along_the_path": {"before": {"eV_against_the_top_on_the_structures_mesh": -1.05, "parting_Ti1–N5_Å": 2.24, "bonded": "Ti to 1 N and 4 Ti; N to 1 Ti (×3)"}, "top": {"eV_against_the_top_on_the_structures_mesh": 0.0, "parting_Ti1–N5_Å": 2.99, "bonded": "Ti to 1 N and 3 Ti; N to 1 Ti (×3)"}, "after": {"eV_against_the_top_on_the_structures_mesh": -0.87, "parting_Ti1–N5_Å": 3.71, "bonded": "Ti to 1 N and 3 Ti; C to 1 Ti; N to 1 Ti (×3)"}}, "at_the_top": {"bonds_to_the_slab_Å": {"Ti1–N(s)": [2.09], "Ti1–Ti(s)": [2.94, 2.94, 3.38], "N5–Ti(s)": [2.21], "N14–Ti(s)": [2.25], "N23–Ti(s)": [2.24]}, "own_bonds_Å": {"C2–N5": 1.31, "N5–C6": 1.47, "Ti1–N14": 2.08, "C10–N14": 1.47, "N14–C15": 1.47, "Ti1–C19": 2.59, "Ti1–N23": 2.02, "C19–N23": 1.47, "N23–C24": 1.46, "Ti1–C30": 2.35, "C28–C30": 1.45, "C30–C32": 1.44, "C32–C34": 1.39, "C28–C36": 1.39, "C34–C36": 1.43}, "bader_charge_e": -0.41, "bader_charges_e": {"Ti1": 1.66, "C2": 0.5, "N5": -1.19, "C6": 0.32, "C10": 0.31, "N14": -1.15, "C15": 0.3, "C19": 0.27, "N23": -1.16, "C24": 0.34, "C28": -0.08, "C30": -0.3, "C32": -0.1, "C34": -0.07, "C36": -0.07}, "work_function_eV": {"clean": 3.18, "with_it": 3.71}, "d_band_centre_of_the_bonded_atoms_when_clean_eV": 0.79, "moment_of_the_cell_μB": 0.72, "largest_move_of_a_slab_atom_Å": 0.21, "wavenumbers_cm-1": "98i 56 57 80 94 105 114 119 128 139 151 153 164 177 185 207 213 230 239 249 259 267 271 273 282 288 308 331 337 352 415 417 498 502 509 587 592 609 658 675 706 809 818 826 839 861 886 910 933 988 1002 1008 1020 1044 1050 1052 1057 1068 1070 1092 1097 1100 1105 1120 1189 1196 1198 1233 1317 1337 1358 1363 1365 1375 1380 1387 1405 1409 1412 1416 1422 1426 1439 1441 1445 1448 1465 1465 1501 2770 2806 2810 2860 2882 2893 2899 2924 2937 2955 2963 2976 2981 2993 3058 3080 3099 3113 3113 3118 3132 3146", "structure_Å": "Ti1 0.00 0.00 2.26; C2 2.79 1.51 2.78; H3 3.10 0.57 2.33; H4 3.21 1.79 3.75; N5 1.93 2.28 2.16; C6 1.75 3.59 2.79; H7 2.66 4.19 2.66; H8 1.54 3.49 3.87; H9 0.91 4.14 2.34; C10 -1.56 2.60 2.82; H11 -1.59 2.57 3.92; H12 -2.43 3.23 2.49; H13 -0.64 3.09 2.49; N14 -1.66 1.26 2.24; C15 -2.96 0.73 2.66; H16 -3.11 -0.29 2.31; H17 -3.78 1.38 2.27; H18 -3.07 0.73 3.76; C19 0.48 -2.48 2.84; H20 0.72 -3.47 2.42; H21 0.38 -2.55 3.94; H22 1.39 -1.86 2.63; N23 -0.71 -1.89 2.23; C24 -1.89 -2.52 2.81; H25 -1.86 -3.62 2.64; H26 -1.94 -2.33 3.90; H27 -2.82 -2.15 2.36; C28 1.64 -0.29 5.05; H29 2.69 -0.09 4.84; C30 0.51 0.43 4.51; H31 0.55 1.50 4.26; C32 -0.66 -0.15 5.12; H33 -1.68 0.22 5.03; C34 -0.26 -1.22 5.92; H35 -0.91 -1.87 6.50; C36 1.17 -1.29 5.88; H37 1.78 -2.03 6.40; Ti(s) -1.43 1.23 0.00; Ti(s) 1.53 1.99 0.00; Ti(s) -0.68 -1.75 -0.01; N(s) 0.43 0.10 0.21"}}, "notes": ["Whatever has over nine atoms other than H is in a wider cell than the rest. Each energy is taken against its own cell's clean slab."], "run_times": ["a search for a fragment's poses with the learned potential PET-MAD (157 atoms): 1,398 s on 16 vCPUs (AMD EPYC).", "a search for a step's saddles with the learned potential PET-MAD (157 atoms): 2,149 s on 16 vCPUs (AMD EPYC).", "rev-vdW-DF2 search for a saddle and its ends in our DFT code, with the learned potential PET-MAD choosing the steps (157 atoms): 1,544 s on 16 vCPUs (AMD EPYC).", "rev-vdW-DF2 relaxation of a slab in our DFT code (120 atoms): 53 s on 16 vCPUs (AMD EPYC).", "rev-vdW-DF2 single point on a slab in our DFT code, with a search for lower electronic states, 3 runs (120 to 157 atoms): 42 to 739 s each on 16 vCPUs (AMD EPYC, Intel Xeon).", "r²SCAN+rVV10 single point on a slab in our DFT code, with a search for lower electronic states, 2 runs (120 to 157 atoms): 413 to 661 s each on 16 vCPUs (AMD EPYC, Intel Xeon).", "optB88-vdW single point on a slab in our DFT code, with a search for lower electronic states, 2 runs (120 to 157 atoms): 58 to 304 s each on 16 vCPUs (AMD EPYC).", "RPBE single point on a slab in our DFT code, with a search for lower electronic states, 2 runs (120 to 157 atoms): 42 to 465 s each on 16 vCPUs (AMD EPYC).", "searches for saddles and their ends with a learned potential, and not DFT (157 atoms): 33 s on one shared H100.", "rev-vdW-DF2 force constants of an adsorbate by finite differences in our DFT code, 7 runs (157 atoms): 1,411 to 6,761 s each on 16 vCPUs (AMD EPYC, Intel Xeon)."]}